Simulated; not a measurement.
{"formula": "CdS", "space_group": "P6_3mc", "property": "the electronic and static permittivities, Born charges and optical vibrations at Γ", "method": {"name": "the dielectric response, starting from the crystal as relaxed in revPBE", "program": "our DFT code", "run_in": "revPBE", "as_run": ["Our DFT code calculated the response to a field and the vibrations at Γ by perturbation theory in revPBE, for the relaxed crystal. The k-mesh may be coarse for the vibrations. It wasn't refined further, since a small error in their forces would change the static permittivity by under 4%."], "by_quantity": ["birefringence: revPBE, of the electrons alone, at long wavelengths; in size", "refractive index: revPBE, of the electrons alone, at long wavelengths"], "in_general": "Perturbation theory gives the electronic permittivity and, except in most magnets, the Born charges. Where it can't take the ground state's functional, another stands in. Harmonic vibrations give the ions' part. Against measurements, r²SCAN's electronic permittivity was typically 5% off (HSE06's 2%), at worst 31% high or 66% low, and the top frequency 3%. Across 120 crystals, r²SCAN's static permittivity was typically 4% off below 20, and 21% above. Our DFT code gives the electrons' response and force constants. A repeat uses VASP. Our own scripts take slopes where runs give only forces or Berry phases, impose symmetry and sum rules, find the modes, and apply Gonze and Lee's formulas.", "caveats": ["In our tests r²SCAN's ε∞ was 7% above measurement in GaAs, but 29% in Cu₂O, whose band edge has d states."]}, "notes": ["Our DFT code calculated the response to a field and the vibrations at Γ by perturbation theory in revPBE, for the relaxed crystal. The k-mesh may be coarse for the vibrations. It wasn't refined further, since a small error in their forces would change the static permittivity by under 4%."], "caution": "Some of these results are doubtful; see the notes after them.", "structure": {"cell": {"a": 4.239, "c": 6.893}, "sites": [["Cd", "2b", "1/3", "2/3", 0], ["S", "2b", "1/3", "2/3", 0.377]], "relaxed_in": "revPBE", "starting_structure": "a measured one from the Crystallography Open Database"}, "values": {"electronic_permittivity": 5.93, "static_permittivity": 10.3, "refractive_index": 2.435, "birefringence": 0.015, "lowest_optical_vibration_at_Γ_in_cm⁻¹": 44, "highest_vibration_at_Γ_without_the_longitudinal_shift_in_cm⁻¹": 271, "highest_vibration_at_Γ_with_the_longitudinal_shift_in_cm⁻¹": 272}, "notes_on_the_results": {"notes": ["Electronic permittivity ε∞, with the ions held: 5.91 in the plane of a and b and 5.98 along c, with a mean of 5.93. Well below the gap and above the vibrations, the mean gives a refractive index of 2.435, and the birefringence is 0.015, with the higher index for a field along c. In revPBE, whose gaps are usually too narrow, the least direct gap is only 1.18 eV, so the index and the figures that follow from it may be too large. In our tests r²SCAN's ε∞ was 7% above measurement in GaAs, but 29% in Cu₂O, whose band edge has d states.", "Born charges in e, as means over directions: Cd +2.24, S −2.24. For a shift and a field along c they are +2.30 and −2.30.", "Static permittivity, with the ions free and the cell held: 10.0 in the plane of a and b and 10.8 along c, with a mean of 10.3. Of the 4.36 that the ions add to the mean, 2.75 comes from the vibration at 209 cm⁻¹ (kinetic energy 78% S and 22% Cd) and 1.61 from that at 200 cm⁻¹ (78% S and 22% Cd). The polar vibrations' mean frequency, weighted by what each adds and taken over inverse squares, is 206 cm⁻¹.", "Optical vibrations at Γ, without the longitudinal shift, in cm⁻¹: 44 (×2), 126, 200*, 209* (×2), 221 (×2), 271. Those marked * are infrared-active. The lowest one's kinetic energy is 85% Cd and 15% S, and the highest one's 98% S. With the field that a long polar wave brings, the highest frequency in any direction is 272 cm⁻¹, and that vibration's kinetic energy is 78% S and 22% Cd."], "on_the_method": {"caveats": ["In revPBE, whose gaps are usually too narrow, the least direct gap is only 1.18 eV, so the index and the figures that follow from it may be too large."]}}, "run_times": {"this_calculation": ["Our DFT code, revPBE DFPT Γ-point phonons, permittivity and Born charges with their ground state (4 atoms, 320 k-points, 1,568-point k-mesh for the field's response in a reduced basis): 79 s on 4 vCPUs (Intel Xeon)."]}}